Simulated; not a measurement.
{"formula": "Cu3Au", "space_group": "Pm-3m", "property": "Seebeck coefficient against doping and temperature", "of": {"carriers": "holes"}, "method": {"name": "Boltzmann equation at a constant relaxation time, on HSE06's bands with spin–orbit coupling, as our own script fitted them to its levels and r²SCAN's", "program": "The DFT code and BoltzTraP2 26.3.1", "known_error": "In our tests on five undoped semimetals at 300 K, it had the wrong sign in two, and missed the measured coefficients by 8 to 79 μV/K, while it gave another, Fe₂VAl, a false gap of about 1 eV. In later tests with the DFT code on ScAs and WSi₂, whose bands overlap by over 1 eV, it had the right signs, and missed their small coefficients by up to 7 μV/K. Our only test on a doped crystal whose bands overlap by over 0.1 eV in r²SCAN was Cu₃SbSe₄, which is really a semiconductor, and there it missed measured coefficients by up to 370 μV/K."}, "notes": ["Each mass is that of one parabolic band with as many holes and the same conductivity or Seebeck coefficient. Those are of the holes alone, and count the undoped crystal's own among them.", "While one sign of carrier conducts, the coefficient depends on how the relaxation time changes with energy, and not on its length. The second set of values has scattering in proportion to the density of states, which in doped crystals missed measurements by more, nearly always falling short, and sometimes had the wrong sign. Among undoped semimetals it had the measured sign in CoSi, NbP, NbAs, TaAs and ScAs, but on r²SCAN's bands not in Fe₂VAl.", "Doping only moves the Fermi level in the static crystal's bands, which is crude at 10²¹ per cm³. Phonon drag and polarons are left out, and whether the crystal can be so doped or so heated isn't calculated."], "caution": "Some of these results are doubtful; see the notes after them.", "structure": {"cell": {"a": 3.734}, "sites": [["Cu", "3c", 0, 0.5, 0.5], ["Au", "1a", 0, 0, 0]], "relaxed_in": "r²SCAN", "starting_structure": "a measured one from the Crystallography Open Database"}, "values": {"seebeck_coefficient_microvolt_per_K": null}, "ground_state": {"method": "r²SCAN", "program": "dft", "energy_above_hull_meV_per_atom": 0, "magnetic_order": "none"}, "notes_on_the_results": {"notes": ["The fit to HSE06's levels misses by more than our check allows. The interpolation misses further points by about 23 meV, which is more than our check allows. So the figures are only a guide, and aren't counted as this crystal's values.", "The bands are r²SCAN's, corrected by a fit to HSE06's own levels at 74 k-points. Near the edges the fit misses a point that is left out of it by about 77 meV, on average.", "The bands have an overlap of 2.07 eV, against an overlap of 1.93 eV in r²SCAN with spin–orbit coupling. A narrow gap or an overlap can change much with the method, and these results with it.", "Within 0.3 eV of their top, the valence bands have maxima at a point near k = (0.15, 0.15, 0.15) (8 valleys) and at Γ (one valley, 0.13 eV lower). Here k is in the reciprocal axes of the conventional cell. Near the conduction band's bottom the fit misses one of HSE06's own levels by 39 meV. Valleys with a barrier of under 15 meV between them count as one.", "BoltzTraP2 interpolated the bands from 678 k-points that symmetry leaves distinct, and misses further points in and around the overlap by about 23 meV.", "If the real crystal has a gap, even HSE06 may leave it too narrow or closed, since the structure was relaxed without one, which can move the bonds that set it.", "The undoped crystal's own electrons and holes change the coefficient by 10 μV/K or more up to 10²¹ per cm³ at 300 K, up to 10²¹ at 600 K and up to 10²¹ at 900 K, and the second set's often at heavier doping and lower temperature too. Those values, of which some even have their sign reversed, hang on the overlap, and on giving electrons and holes the same relaxation time.", "The undoped values hang on the overlap, and the coefficient above all on the assumption that electrons and holes have the same relaxation time. At 300, 600 and 900 K the two sets disagree even in its sign, so the bands alone don't settle it.", "No doping that was calculated gives the coefficient the carriers' own sign, so they have no power factor."]}, "run_times": {"this_property": ["r²SCAN+SOC single point with band energies, 5 runs (4 atoms, 11×11×11 k-mesh): from 8 s (bands at 20 k-points) to 15 s (bands at 40 k-points) on 4 vCPUs (AMD EPYC), summing to 55 s.", "r²SCAN+SOC single point with band energies, 5 runs (4 atoms, 11×11×11 k-mesh): from 8 s (bands at 125 k-points) to 11 s (bands at 126 k-points) on 16 vCPUs (AMD EPYC), summing to 48 s.", "Gaussian-process model of a hybrid's correction to the bands, 5 runs: 1 to 2 s each on 4 vCPUs (Intel Xeon), summing to 9 s.", "HSE06+SOC single point with band energies, 4 runs (4 atoms, 5×5×5 k-mesh, light settings): from 2.6 min (bands at 15 k-points) to 3.5 min (bands at 19 k-points) on 16 vCPUs (AMD EPYC), summing to 12 min.", "BoltzTraP2, band interpolation and Boltzmann transport (4 atoms, 12 bands, 678 irreducible k-points): 33 s on 4 vCPUs (Intel Xeon).", "BoltzTraP2, band interpolation and search for valleys (4 atoms, 12 bands, 678 irreducible k-points): 28 s on 4 vCPUs (Intel Xeon).", "Together these used 3.6 vCPU-hours."]}}